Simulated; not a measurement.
{"material": "CuAu(101) on NiSi₂(111) (fluorite structure)", "family": "metal films on silicides and a germanide", "design": {"metal": "CuAu(101)", "substrate": "NiSi2(111)"}, "interface": "CuAu(101) on NiSi₂(111) (fluorite structure)", "metal_structure": "L1₀", "model": "A clean film on a clean face, at 0 K. It is strained to a common cell with at least six of its atoms to a layer, and never to a smaller one or a multiple of that, even where the two lattices match, so it usually meets the face at many different sites. The work of adhesion is the work to part them, or twice the metal's surface energy if that is less. The contact angle follows from it by the Young–Dupré equation.", "method": "r²SCAN+rVV10 with PAW at 450 eV, in the DFT code. The learned potential PET-MAD searched for the face's reconstruction and the film's placing, and DFT relaxed the lowest that it found, with the ceramic's lower half held and the film's outer layers rigid. There is no dipole correction. Each material's crystal and surface energy, and an insulator's band edges, were calculated once beforehand, and aren't among this design's timed runs.", "check_against_measurements": {"summary": "No measurement of wetting was found for these crystals, so the values are unchecked. On insulating oxides and halides, the same method's changes were 0.73 J/m² off, against 0.84 for predicting none.", "properties": {}}, "known_limit": "The work to part is the strained film's, while the metal's surface energy is the unstrained one. The contact angle, the cap on the work of adhesion and any interface energy therefore mix the two, and may be biased where the strain changes the film's area by over 5%, as it does in this cell. The size of that bias wasn't calculated.", "warnings": ["The film is perfectly ordered, and none of its elements is let gather at a face. Its contact angle is only formal."], "work_of_adhesion_J_per_m2": 2.5, "work_to_part_J_per_m2": 2.5, "work_to_part_before_sides_relax_J_per_m2": 2.73, "work_to_part_by_PET_MAD_J_per_m2": 2.09, "given_back_as_sides_relax_J_per_m2": {"film": 0.16, "ceramic": 0.07}, "contact_angle_degrees": 39, "metal_surface_energy_J_per_m2": 1.41, "ceramic_surface_energy_mean_of_both_faces_J_per_m2": 1.33, "first_layer_above_highest_ceramic_atom_angstrom": 1.84, "first_layer_to_nearest_ceramic_atom": {"Au–Si": {"least_angstrom": 2.34, "mean_angstrom": 2.48, "film_atoms": 9, "film_atoms_near_the_least": 8, "near_means_within_angstrom": 0.35}, "Au–Ni": {"least_angstrom": 2.69, "mean_angstrom": 3.03, "film_atoms": 9, "film_atoms_near_the_least": 5, "near_means_within_angstrom": 0.35}, "Cu–Si": {"least_angstrom": 2.25, "mean_angstrom": 2.39, "film_atoms": 9, "film_atoms_near_the_least": 9, "near_means_within_angstrom": 0.35}, "Cu–Ni": {"least_angstrom": 2.57, "mean_angstrom": 2.99, "film_atoms": 9, "film_atoms_near_the_least": 3, "near_means_within_angstrom": 0.35}}, "in_the_top_angstrom_of_a_cell_of_the_bare_face": "1 Si and 1 Ni", "area_angstrom2": 125.2, "film_principal_strains": [0.0448, 0.0313], "angle_as_laid_between_film_shortest_in_plane_bond_and_face_shortest_repeat_degrees": 19.1, "k_mesh": [4, 2, 1], "crystals": ["NiSi₂ is indexed in Fm-3m, with a = 5.376 Å, as DFT relaxed it. It started from the Crystallography Open Database's entry 1537763, which PET-MAD relaxed first.", "CuAu is indexed in P4/mmm, with a = 2.845 Å, c = 3.533 Å, as DFT relaxed it. It started from the Crystallography Open Database's entry 9004223, which PET-MAD relaxed first."], "structure_relaxed_by_PET_MAD": {"cell_angstrom": [[-3.802, 6.584, 0.0], [-15.206, -6.584, 0.0], [0.0, 0.0, 27.151]], "elements": ["Si", "Si", "Si", "Si", "Si", "Si", "Si", "Si", "Si", "Si", "Ni", "Ni", "Ni", "Ni", "Ni", "Ni", "Ni", "Ni", "Ni", "Ni", "Si", "Si", "Si", "Si", "Si", "Si", "Si", "Si", "Si", "Si", "Si", "Si", "Si", "Si", "Si", "Si", "Si", "Si", "Si", "Si", "Ni", "Ni", "Ni", "Ni", "Ni", "Ni", "Ni", "Ni", "Ni", "Ni", "Si", "Si", "Si", "Si", "Si", "Si", "Si", "Si", "Si", "Si", "Si", "Si", "Si", "Si", "Si", "Si", "Si", "Si", "Si", "Si", "Ni", "Ni", "Ni", "Ni", "Ni", "Ni", "Ni", "Ni", "Ni", "Ni", "Si", "Si", "Si", "Si", "Si", "Si", "Si", "Si", "Si", "Si", "Cu", "Cu", "Cu", "Cu", "Cu", "Cu", "Cu", "Cu", "Cu", "Au", "Au", "Au", "Au", "Au", "Au", "Au", "Au", "Au", "Cu", "Cu", "Cu", "Cu", "Cu", "Cu", "Cu", "Cu", "Cu", "Au", "Au", "Au", "Au", "Au", "Au", "Au", "Au", "Au", "Cu", "Cu", "Cu", "Cu", "Cu", "Cu", "Cu", "Cu", "Cu", "Au", "Au", "Au", "Au", "Au", "Au", "Au", "Au", "Au", "Cu", "Cu", "Cu", "Cu", "Cu", "Cu", "Cu", "Cu", "Cu", "Au", "Au", "Au", "Au", "Au", "Au", "Au", "Au", "Au"], "positions_angstrom": [[-11.415, 2.19, 5.5], [-9.514, -1.102, 5.5], [-7.613, 2.19, 5.5], [-5.712, 5.482, 5.5], [-5.712, -1.102, 5.5], [-3.812, 2.19, 5.5], [-17.117, -1.102, 5.5], [-15.216, -4.395, 5.5], [-13.316, -1.103, 5.5], [-11.415, -4.395, 5.5], [-13.312, 1.094, 6.205], [-11.411, -2.198, 6.205], [-9.51, 1.094, 6.205], [-7.61, 4.387, 6.205], [-7.61, -2.198, 6.205], [-5.709, 1.094, 6.205], [-3.808, 4.387, 6.205], [-1.907, 1.094, 6.205], [-15.213, -2.198, 6.205], [-13.312, -5.49, 6.205], [-15.212, -0.003, 6.907], [-13.312, -3.295, 6.907], [-11.411, -0.003, 6.907], [-9.51, 3.289, 6.907], [-9.51, -3.295, 6.907], [-7.609, -0.003, 6.907], [-5.708, 3.289, 6.907], [-3.808, -0.003, 6.907], [-1.907, 3.289, 6.907], [-3.808, 6.582, 6.907], [-13.308, 1.096, 8.491], [-11.407, -2.196, 8.491], [-9.506, 1.096, 8.491], [-7.606, 4.388, 8.491], [-7.606, -2.196, 8.491], [-5.705, 1.096, 8.491], [-3.804, 4.388, 8.491], [-1.903, 1.096, 8.491], [-15.209, -2.196, 8.491], [-13.308, -5.489, 8.491], [-15.206, 0.0, 9.264], [-13.306, -3.292, 9.264], [-11.405, 0.0, 9.264], [-9.504, 3.292, 9.264], [-9.504, -3.292, 9.264], [-7.603, 0.0, 9.264], [-5.702, 3.292, 9.264], [-3.802, 0.0, 9.264], [-1.901, 3.292, 9.264], [0.0, 0.0, 9.264], [-11.405, 2.186, 10.029], [-9.51, -1.094, 10.003], [-7.603, 2.195, 10.063], [-5.704, 5.482, 10.049], [-5.702, -1.101, 9.975], [-3.808, 2.199, 10.051], [-17.106, -1.092, 9.991], [-15.205, -4.393, 10.008], [-13.302, -1.102, 10.025], [-11.41, -4.389, 10.072], [-15.186, 0.015, 11.631], [-13.3, -3.305, 11.631], [-11.406, -0.006, 11.586], [-9.49, 3.252, 11.626], [-9.514, -3.306, 11.635], [-7.608, 0.017, 11.599], [-5.714, 3.285, 11.681], [-3.783, 0.022, 11.597], [-1.909, 3.303, 11.608], [-3.823, 6.576, 11.59], [-11.399, 2.167, 12.318], [-9.512, -1.075, 12.268], [-7.617, 2.17, 12.405], [-5.709, 5.5, 12.37], [-5.69, -1.106, 12.215], [-3.804, 2.193, 12.385], [-17.098, -1.068, 12.244], [-15.225, -4.402, 12.28], [-13.278, -1.111, 12.3], [-11.414, -4.388, 12.438], [-13.308, 1.061, 13.122], [-11.336, -2.159, 13.181], [-9.54, 1.036, 13.261], [-7.667, 4.457, 13.095], [-7.583, -2.175, 12.95], [-5.708, 0.98, 13.136], [-3.731, 4.417, 13.106], [-1.868, 1.146, 13.121], [-15.21, -2.172, 13.072], [-13.402, -5.517, 13.136], [-20.008, -4.903, 15.117], [-9.464, 2.588, 15.146], [-15.092, -2.596, 15.273], [-19.635, -1.89, 15.242], [-24.372, -0.979, 14.736], [-9.941, -0.805, 14.768], [-14.447, 0.632, 15.181], [-19.121, 1.527, 14.772], [-14.12, 3.195, 15.022], [-17.734, -3.722, 15.074], [-22.298, -2.89, 15.283], [-12.787, -1.359, 15.017], [-17.147, -0.777, 14.93], [-21.586, -0.151, 15.057], [-22.697, -5.728, 15.047], [-11.814, 1.482, 15.009], [-16.589, 2.237, 15.172], [-11.571, 4.384, 15.277], [-18.252, -5.142, 17.255], [-22.861, -4.382, 17.355], [-13.217, -2.795, 17.264], [-17.772, -2.116, 17.231], [-22.402, -1.329, 17.33], [-8.115, -0.618, 17.292], [-12.745, 0.101, 17.243], [-17.415, 0.772, 17.204], [-12.334, 2.943, 17.302], [-20.354, -3.291, 17.3], [-24.934, -2.494, 17.297], [-15.311, -0.944, 17.254], [-19.878, -0.293, 17.293], [-20.794, -6.228, 17.223], [-10.22, 1.133, 17.268], [-14.89, 1.968, 17.364], [-15.756, -4.007, 17.289], [-10.644, -1.738, 17.177], [-21.05, -4.62, 19.435], [-10.49, 2.696, 19.435], [-15.981, -2.425, 19.435], [-20.627, -1.694, 19.435], [-25.274, -0.962, 19.435], [-10.912, -0.23, 19.435], [-15.558, 0.501, 19.435], [-20.205, 1.233, 19.435], [-15.136, 3.428, 19.435], [-18.515, -3.523, 19.435], [-23.162, -2.791, 19.435], [-13.446, -1.328, 19.435], [-18.093, -0.596, 19.435], [-22.739, 0.135, 19.435], [-8.378, 0.867, 19.435], [-13.024, 1.599, 19.435], [-17.67, 2.33, 19.435], [-12.602, 4.525, 19.435], [-19.222, -4.908, 21.651], [-23.868, -4.176, 21.651], [-14.153, -2.713, 21.651], [-18.799, -1.982, 21.651], [-23.445, -1.25, 21.651], [-9.084, -0.518, 21.651], [-13.73, 0.213, 21.651], [-18.377, 0.945, 21.651], [-13.308, 3.14, 21.651], [-21.333, -3.079, 21.651], [-10.774, 4.237, 21.651], [-16.265, -0.884, 21.651], [-20.911, -0.152, 21.651], [-21.756, -6.005, 21.651], [-11.196, 1.311, 21.651], [-15.842, 2.042, 21.651], [-16.687, -3.81, 21.651], [-11.618, -1.616, 21.651]]}, "structure_relaxed_by_DFT": {"cell_angstrom": [[-3.802, 6.584, 0.0], [-15.206, -6.584, 0.0], [0.0, 0.0, 27.151]], "elements": ["Si", "Si", "Si", "Si", "Si", "Si", "Si", "Si", "Si", "Si", "Ni", "Ni", "Ni", "Ni", "Ni", "Ni", "Ni", "Ni", "Ni", "Ni", "Si", "Si", "Si", "Si", "Si", "Si", "Si", "Si", "Si", "Si", "Si", "Si", "Si", "Si", "Si", "Si", "Si", "Si", "Si", "Si", "Ni", "Ni", "Ni", "Ni", "Ni", "Ni", "Ni", "Ni", "Ni", "Ni", "Si", "Si", "Si", "Si", "Si", "Si", "Si", "Si", "Si", "Si", "Si", "Si", "Si", "Si", "Si", "Si", "Si", "Si", "Si", "Si", "Ni", "Ni", "Ni", "Ni", "Ni", "Ni", "Ni", "Ni", "Ni", "Ni", "Si", "Si", "Si", "Si", "Si", "Si", "Si", "Si", "Si", "Si", "Cu", "Cu", "Cu", "Cu", "Cu", "Cu", "Cu", "Cu", "Cu", "Au", "Au", "Au", "Au", "Au", "Au", "Au", "Au", "Au", "Cu", "Cu", "Cu", "Cu", "Cu", "Cu", "Cu", "Cu", "Cu", "Au", "Au", "Au", "Au", "Au", "Au", "Au", "Au", "Au", "Cu", "Cu", "Cu", "Cu", "Cu", "Cu", "Cu", "Cu", "Cu", "Au", "Au", "Au", "Au", "Au", "Au", "Au", "Au", "Au", "Cu", "Cu", "Cu", "Cu", "Cu", "Cu", "Cu", "Cu", "Cu", "Au", "Au", "Au", "Au", "Au", "Au", "Au", "Au", "Au"], "positions_angstrom": [[-11.415, 2.19, 5.5], [-9.514, -1.102, 5.5], [-7.613, 2.19, 5.5], [-5.712, 5.482, 5.5], [-5.712, -1.102, 5.5], [-3.812, 2.19, 5.5], [-17.117, -1.102, 5.5], [-15.216, -4.395, 5.5], [-13.316, -1.103, 5.5], [-11.415, -4.395, 5.5], [-13.312, 1.094, 6.205], [-11.411, -2.198, 6.205], [-9.51, 1.094, 6.205], [-7.61, 4.387, 6.205], [-7.61, -2.198, 6.205], [-5.709, 1.094, 6.205], [-3.808, 4.387, 6.205], [-1.907, 1.094, 6.205], [-15.213, -2.198, 6.205], [-13.312, -5.49, 6.205], [-15.212, -0.003, 6.907], [-13.312, -3.295, 6.907], [-11.411, -0.003, 6.907], [-9.51, 3.289, 6.907], [-9.51, -3.295, 6.907], [-7.609, -0.003, 6.907], [-5.708, 3.289, 6.907], [-3.808, -0.003, 6.907], [-1.907, 3.289, 6.907], [-3.808, 6.582, 6.907], [-13.308, 1.096, 8.491], [-11.407, -2.196, 8.491], [-9.506, 1.096, 8.491], [-7.606, 4.388, 8.491], [-7.606, -2.196, 8.491], [-5.705, 1.096, 8.491], [-3.804, 4.388, 8.491], [-1.903, 1.096, 8.491], [-15.209, -2.196, 8.491], [-13.308, -5.489, 8.491], [-15.206, 0.0, 9.264], [-13.306, -3.292, 9.264], [-11.405, 0.0, 9.264], [-9.504, 3.292, 9.264], [-9.504, -3.292, 9.264], [-7.603, 0.0, 9.264], [-5.702, 3.292, 9.264], [-3.802, 0.0, 9.264], [-1.901, 3.292, 9.264], [0.0, 0.0, 9.264], [-11.402, 2.188, 10.04], [-9.508, -1.092, 10.019], [-7.604, 2.196, 10.073], [-5.7, 5.486, 10.062], [-5.7, -1.1, 9.987], [-3.807, 2.199, 10.059], [-17.104, -1.091, 9.995], [-15.202, -4.39, 10.04], [-13.299, -1.099, 10.037], [-11.409, -4.385, 10.085], [-15.195, 0.018, 11.62], [-13.298, -3.299, 11.636], [-11.405, -0.005, 11.585], [-9.492, 3.254, 11.623], [-9.515, -3.306, 11.633], [-7.614, 0.014, 11.598], [-5.715, 3.287, 11.678], [-3.787, 0.016, 11.596], [-1.906, 3.296, 11.606], [-3.82, 6.587, 11.592], [-11.396, 2.172, 12.319], [-9.512, -1.085, 12.278], [-7.617, 2.175, 12.395], [-5.702, 5.502, 12.364], [-5.695, -1.105, 12.223], [-3.807, 2.189, 12.366], [-17.107, -1.078, 12.237], [-15.218, -4.393, 12.327], [-13.285, -1.098, 12.308], [-11.416, -4.388, 12.424], [-13.31, 1.082, 13.103], [-11.35, -2.164, 13.168], [-9.529, 1.038, 13.222], [-7.661, 4.457, 13.078], [-7.581, -2.178, 12.953], [-5.714, 0.995, 13.122], [-3.737, 4.394, 13.083], [-1.88, 1.148, 13.114], [-15.219, -2.143, 13.047], [-13.385, -5.532, 13.13], [-19.992, -4.887, 15.1], [-9.481, 2.565, 15.099], [-15.019, -2.673, 15.229], [-19.617, -1.864, 15.216], [-24.387, -0.974, 14.768], [-9.945, -0.752, 14.794], [-14.471, 0.607, 15.137], [-19.134, 1.401, 14.853], [-14.133, 3.205, 15.027], [-17.716, -3.708, 15.078], [-22.328, -2.867, 15.275], [-12.744, -1.349, 15.03], [-17.065, -0.818, 14.909], [-21.592, -0.14, 15.047], [-22.675, -5.725, 15.038], [-11.85, 1.493, 15.014], [-16.605, 2.231, 15.157], [-11.606, 4.382, 15.277], [-18.245, -5.152, 17.228], [-22.84, -4.388, 17.326], [-13.199, -2.809, 17.238], [-17.772, -2.099, 17.206], [-22.375, -1.323, 17.31], [-8.09, -0.604, 17.259], [-12.718, 0.107, 17.221], [-17.402, 0.752, 17.167], [-12.313, 2.93, 17.28], [-20.354, -3.286, 17.248], [-24.905, -2.502, 17.235], [-15.281, -0.961, 17.186], [-19.86, -0.272, 17.24], [-20.778, -6.229, 17.184], [-10.195, 1.123, 17.218], [-14.882, 1.954, 17.322], [-15.78, -3.99, 17.267], [-10.634, -1.749, 17.154], [-21.058, -4.618, 19.372], [-10.498, 2.698, 19.372], [-15.989, -2.423, 19.372], [-20.636, -1.691, 19.372], [-25.282, -0.96, 19.372], [-10.921, -0.228, 19.372], [-15.567, 0.504, 19.372], [-20.213, 1.235, 19.372], [-15.145, 3.43, 19.372], [-18.524, -3.52, 19.372], [-23.17, -2.788, 19.372], [-13.455, -1.325, 19.372], [-18.101, -0.594, 19.372], [-22.748, 0.138, 19.372], [-8.386, 0.87, 19.372], [-13.033, 1.601, 19.372], [-17.679, 2.333, 19.372], [-12.61, 4.528, 19.372], [-19.23, -4.906, 21.588], [-23.876, -4.174, 21.588], [-14.161, -2.711, 21.588], [-18.808, -1.979, 21.588], [-23.454, -1.247, 21.588], [-9.093, -0.516, 21.588], [-13.739, 0.216, 21.588], [-18.385, 0.947, 21.588], [-13.317, 3.142, 21.588], [-21.342, -3.076, 21.588], [-10.782, 4.24, 21.588], [-16.273, -0.882, 21.588], [-20.92, -0.15, 21.588], [-21.764, -6.003, 21.588], [-11.205, 1.313, 21.588], [-15.851, 2.045, 21.588], [-16.696, -3.808, 21.588], [-11.627, -1.613, 21.588]]}, "run_times": ["search of a film's placings with PET-MAD (162 atoms): 140 s on 16 vCPUs (AMD EPYC).", "r²SCAN+rVV10 relaxation of a slab, 5 runs (72 to 162 atoms): 61 to 1,283 s each on 16 vCPUs (AMD EPYC, Intel Xeon)."]}